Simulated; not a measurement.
{"formula": "RuPt", "space_group": "Pmmn", "property": "orbital make-up of the electronic states", "method": {"name": "r²SCAN, with Löwdin's projections of the states", "program": "our DFT code", "known_error": "In our tests on 61 crystals, our DFT code and VASP agreed within 0.05 eV on a centre and 1 point on a share nine times in ten, but another choice of orbitals often changes a share by 10 to 60% of itself, and typically moves a centre by 0.1 eV, or by 0.3 for an early metal's d and 0.7 for a metal's p."}, "notes": ["Our DFT code projects the states on free atoms' orbitals, made orthogonal by Löwdin's method, and our own script averages over energy, so counts and shares are approximate.", "A shell's centre is the mean energy of the middle 80% of its filled states, over all its element's atoms, and its marks are the means around their 10% and 90% points. Its count includes its share of the bonds, so a formally empty shell has one too.", "Energies are from the Fermi level, and states are counted down to −12 eV. A shell may have gaps between its marks, so its centre is a mean and needn't be a level. Weight in a distant band can pull a mark far out, and the centre too.", "Densities of states are of both spins, and are converged to about 5%, except beside narrow peaks and in dips. Those at the Fermi level are averaged over about 0.1 eV, so beside a steep edge they take in its tail.", "The rest of the states lies in shells that aren't named, such as most elements' outer s, or in no orbital, as between the atoms. Most metals' empty p shells aren't projected on, so their neighbours' counts and shares take in part of that weight.", "These states are calculated without spin–orbit coupling, which would split Pt 5d."], "caution": "The crystal's structure or ground state is in some doubt; see the notes after the results.", "values": {"filled_shells": {"Ru 4d": {"electrons_per_atom": 7.1, "centre_eV": -3.07, "lower_mark_eV": -6.0, "upper_mark_eV": -0.6}, "Pt 5d": {"electrons_per_atom": 8.8, "centre_eV": -3.94, "lower_mark_eV": -6.4, "upper_mark_eV": -1.1}}, "states_at_the_fermi_level_per_eV_per_atom": 0.86, "mean_states_per_eV_per_atom_in_ranges_from_the_fermi_level": {"−1.5 to 0 eV": 1.07, "−0.3 to 0 eV": 0.99, "0 to 0.3 eV": 0.89, "0 to 1.5 eV": 1.06}, "shares_at_the_fermi_level_percent": {"Ru 4d": 56, "Pt 5d": 37, "the rest": 7}, "states_at_the_fermi_level_per_eV_per_atom_of_its_element": {"Ru 4d": 0.96, "Pt 5d": 0.65}}, "structure": {"origin_choice": 2, "cell": {"a": 2.722, "b": 3.83, "c": 5.517}, "sites": [["Ru", "2a", 0.25, 0.25, 0.1114], ["Pt", "2a", 0.25, 0.25, 0.6312]], "relaxed_in": "r²SCAN", "starting_structure": "a calculated one from the Alexandria database"}, "ground_state": {"method": "r²SCAN", "program": "our DFT code", "energy_above_hull_meV_per_atom": 34, "magnetic_order": "none"}, "notes_on_the_results": {"notes": ["Within 1.5 eV of the Fermi level the density of states, per eV and atom and averaged over about 0.1 eV, is highest (1.55) at +1.00 eV. Within 1.5 eV of the Fermi level it is lowest (0.45) at the upper end of that range.", "The remaining notes are on the crystal's structure and ground state.", "The crystal lies 34 meV per atom above another structure of this formula, one from Alexandria in space group P4/nmm."]}, "run_times": {"this_property": ["Our DFT code, r²SCAN single point with density of states (4 atoms, 819 k-points, 4,896-point k-mesh for the density of states): 42 s on 4 vCPUs (Intel Xeon)."]}}